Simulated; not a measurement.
{"formula": "Rh7In3", "space_group": "C2/m", "property": "optical response and colour of a metal", "method": {"name": "r²SCAN", "program": "dft", "known_error": "In our tests on 21 metals, its reflectance near 633 nm missed the measured one by 4 percentage points in the median, but by 19 to 28 in copper, TiN and AuAl₂, and in an earlier test by 38 in VN."}, "notes": ["The spectrum is that of independent particles, without local fields or spin–orbit coupling. The free electrons' damping isn't calculated, but taken as 0.1 eV. The transitions between bands are smeared by 0.1 eV, and their lifetimes, which would smooth peaks and dips, are left out.", "A reflectance is a flat surface's at normal incidence, and the colour is that of its mirror reflection in daylight. They and ε are means over polarisations. The film is free-standing and has that mean ε, and the sunlight is AM1.5G. The sphere is far smaller than the wavelength, and a value for a range is a mean over photon energy.", "The lowest plasmon is taken as the first energy at which ε₁ rises through zero with an ε₂ under 2, or under 5 if that zero is sharp."], "structure": {"cell": {"a": 14.208, "b": 4.048, "c": 5.547, "beta": 104.85}, "sites": [["Rh", "2a", 0, 0, 0], ["Rh", "4i", 0.2026, 0, 0.6061], ["Rh", "4i", 0.4004, 0, 0.1997], ["Rh", "4i", 0.4023, 0, 0.6908], ["In", "2c", 0, 0, 0.5], ["In", "4i", 0.1937, 0, 0.1119]], "relaxed_in": "r²SCAN", "starting_structure": "a calculated one from the Open Quantum Materials Database"}, "values": {"unscreened_plasma_energy_of_free_electrons_eV": 3.34, "least_unscreened_plasma_energy_over_polarisations_eV": 2.71, "polarisation_of_plasmon_and_onset": "in the direction in which the crystal conducts best", "lowest_plasmon_eV": null, "interband_onset_eV": null, "reflectance_percent": {"450 nm": 64, "550 nm": 62, "633 nm": 67, "650 nm": 68}, "permittivity_at_633_nm": {"ε1": -12, "ε2": 24}, "interband_ε2": {"0.5 eV": 100, "0.75 eV": 77, "1 eV": 62, "1.25 eV": 56, "1.5 eV": 43, "2 eV": 23, "3 eV": 13, "5 eV": 6.6}, "plasmonic_quality_−ε1/ε2_at_633_nm": 0.5, "colour_CIELAB": {"L*": 84, "a*": 3, "b*": -1, "C*": 3}, "sunlight_absorbed_by_an_opaque_piece_percent": 31, "daylight_through_a_10_nm_film_percent": 19, "width_of_hyperbolic_range_eV": 0.0, "absorption_of_a_small_sphere_in_water_um2_per_um3": {"400 to 700 nm": 13, "700 to 1350 nm": 3.0}, "mean_interband_ε2_from_800_to_2500_nm": 65}, "ground_state": {"method": "r²SCAN", "program": "dft", "energy_above_hull_meV_per_atom": 92, "magnetic_order": "none"}, "notes_on_the_results": {"notes": ["The free electrons' plasma energy is 3.34 eV (3.8 along c, 3.4 along b and 2.7 perpendicular to the bc plane). The plasmon is given for light polarised in the direction in which the crystal conducts best. That polarisation's ε₁ first rises through zero at 10.40 eV, but with an ε₂ of 2.6 that is too damped to count as a plasmon. With such a loss a zero counts only if its width is under a fifth of its energy, and this one's width is 10.19 eV. That polarisation has no plasmon up to 24 eV.", "For light polarised in the direction in which the crystal conducts best, the ε₂ of the transitions between bands is already over 1 at 0.3 eV, the lowest energy that is looked at, so no onset is given.", "At 633 nm, depending on the polarisation, the reflectance runs from 64 to 71%, a contrast of 7 points.", "The absorption of a small sphere of it in water has no strong, clear peak between 0.5 and 5 eV, but rises to 76 μm² per μm³ by 5 eV. The sphere's plasmon needs ε₁ near −3.5 and a small ε₂.", "From 0.56 eV to 1.26 eV, ε₁ is negative for one polarisation and positive for another. But to count as hyperbolic it has to be larger in size than ε₂ in both, and no such range is 0.05 eV wide. Within that stretch it comes nearest at 0.80 eV, where ε is −17 + 79i along b and 15 + 72i at 28° from a."]}, "run_times": {"this_property": ["r²SCAN single point with independent-particle optics (10 atoms, 392 k-points, 196-point k-mesh for the optics, 163 bands, k·p interpolation between the k-points): 3.3 min on 4 vCPUs (Intel Xeon)."]}}